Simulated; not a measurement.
{"formula": "GdYPt2Ga4", "space_group": "Amm2", "property": "Bader charges", "method": {"name": "r²SCAN, with Bader's analysis of the density", "program": "our DFT code", "known_error": "In our tests on over 100 crystals, our DFT code's and VASP's mean charges of an element differed by 0.01 e in the median, and by about 0.3 e at most, in perchlorates, where our DFT code's match a calculation with all the electrons."}, "notes": ["Sites are numbered by element in the order of the structure's list, and are given only where an element's atoms differ by 0.05 e or more.", "A Bader charge is not an oxidation state: in a salt it's usually smaller, and in an alloy it also counts how the atoms share the space.", "Our own script averages the atoms' charges, and gives any maximum of the density on a bond between two like atoms of a non-metal or metalloid to those atoms.", "Electrons between the atoms, as in an electride, count as an atom's unless the density has a maximum there.", "The values leave out spin–orbit coupling.", "The remaining notes are on the crystal's structure and ground state.", "r²SCAN can choose the wrong magnetic order in a metal."], "caution": "The crystal's structure or ground state is in some doubt; see the notes after the results.", "values": {"mean_charges_e": {"Gd": 1.57, "Y": 1.72, "Pt": -1.63, "Ga": -0.01}, "charges_of_unlike_sites_e": {"Pt1": -1.6, "Pt2": -1.66}, "mean_basin_volumes_Å3": {"Gd": 17.0, "Y": 15.1, "Pt": 24.4, "Ga": 16.7}}, "structure": {"cell": {"a": 6.629, "b": 4.377, "c": 10.184}, "sites": [["Gd", "2a", 0, 0, 0], ["Y", "2b", 0.5, 0, 0.1713], ["Pt", "2a", 0, 0, 0.288], ["Pt", "2b", 0.5, 0, 0.8826], ["Ga", "4c", 0.197, 0, 0.716], ["Ga", "4c", 0.3041, 0, 0.4542]], "relaxed_in": "r²SCAN", "starting_structure": "a calculated one from the Open Quantum Materials Database"}, "ground_state": {"method": "r²SCAN", "program": "our DFT code", "energy_above_hull_meV_per_atom": 1, "magnetic_order": "antiferromagnetic", "kind_of_order_is_decided_in_this_method": false}, "notes_on_the_results": {"notes": ["The remaining notes are on the crystal's structure and ground state.", "The magnetic order is undecided, since the lowest states are too close to rank with confidence."]}, "run_times": {"this_property": ["Our DFT code, r²SCAN single point with Bader charges (16 atoms, 378 k-points, spin-polarised): 10 min on 16 vCPUs (Intel Xeon)."]}}